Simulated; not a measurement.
{"formula": "LiBaSbSe3", "space_group": "Pbam", "property": "refractive index and optical absorption", "method": {"name": "r²SCAN+rVV10 by independent particles, moved to HSE06's gap, without excitons, local fields, phonons or spin–orbit coupling", "program": "dft", "known_error": "In our tests on 54 crystals with direct gaps over 1.2 eV, it missed the refractive index measured below the gap by 3% on average, while Abbe numbers were about a quarter too high, and absorption near the edge was often only half the measured."}, "notes": ["If p, d or f levels of Sb form a band edge, spin–orbit coupling mixes them, which can brighten a weak or forbidden transition, though not one that parity forbids, and can shrink the spread between polarisations.", "The onsets share the error of HSE06's gap. In our tests on 150 semiconductors to which it gave 1 to 4 eV, HSE06 missed the measured gap by 0.3 eV on average, and was up to about 1 eV too narrow in ionic ones.", "The remaining notes are on the crystal's structure and ground state.", "The gap in r²SCAN+rVV10 is typically 20 to 30% too narrow, by our tests."], "caution": "Some of these results are doubtful; see the notes after them.", "structure": {"cell": {"a": 12.152, "b": 12.715, "c": 9.096}, "sites": [["Li", "8i", 0.2327, 0.1842, 0.2448], ["Ba", "4g", 0.0068, 0.334, 0], ["Ba", "4h", 0.1713, 0.9808, 0.5], ["Sb", "4g", 0.2023, 0.9648, 0], ["Sb", "4h", 0.0019, 0.7157, 0.5], ["Se", "4g", 0.2357, 0.765, 0], ["Se", "4h", 0.2146, 0.7288, 0.5], ["Se", "8i", 0.0223, 0.1523, 0.2858], ["Se", "8i", 0.1607, 0.5051, 0.2096]], "relaxed_in": "r²SCAN+rVV10", "starting_structure": "a measured one from the Crystallography Open Database"}, "values": {"refractive_index_at_long_wavelengths": 2.44, "electronic_permittivity": 5.97, "refractive_index_at_589_nm": 2.67, "refractive_index_at_589_nm_by_polarisation": {"along a": 2.7, "along b": 2.64, "along c": 2.66}, "birefringence_at_long_wavelengths": 0.036, "birefringence_at_589_nm": 0.063, "abbe_number": null, "onset_of_direct_absorption_at_1_per_μm_eV": 2.53, "onset_above_band_gap_eV": 0.32, "onset_of_direct_absorption_at_10_per_μm_eV": 2.87, "direct_absorption_at_589_nm_per_μm": 0, "efficiency_of_an_ideal_solar_cell_0.5_μm_thick_by_direct_absorption_percent": 11.0}, "ground_state": {"method": "r²SCAN+rVV10", "program": "dft", "energy_above_hull_meV_per_atom": 0, "magnetic_order": "none"}, "notes_on_the_results": {"notes": ["Every transition is moved up by 0.47 eV, which makes the least direct gap 2.23 eV, as in HSE06. That is also its band gap, to within 0.02 eV.", "The transition across r²SCAN+rVV10's least direct gap, at Γ, is weak: its Kane energy 2|p|²/m is 0.04 eV, as a mean over polarisations (0.00 along a, 0.11 along b and 0.00 along c). The first transition at that point whose mean Kane energy is 1 eV or more lies 0.49 eV higher.", "Direct absorption that is under 1 per μm, but can still matter in a thick piece, begins at the least direct gap of 2.23 eV.", "Some polarisation reaches 1 per μm at 2.50 eV, and at 2.67 eV all of them do, a spread of 0.17 eV. By axis, it is first reached at 2.50 eV along a, 2.55 eV along b and 2.67 eV along c.", "Up to 9 eV, the mean ε₂, smoothed by 0.1 eV, has a peak of 9.0 at 5.8 eV.", "The mean index rises by 0.3032 from 656 to 486 nm, for an Abbe number of 5.5, which doesn't count, since the crystal absorbs at or near those wavelengths.", "Sunlight (AM1.5G) offers 10.5 mA/cm² above the band gap of 2.21 eV, of which a film 500 nm thick on a mirror, with no reflection at its front, absorbs 6.3. With only the radiative loss of a perfect absorber with that gap, a film's efficiency would be 11.0%.", "Spin–orbit coupling, which is left out, narrows the least direct gap by 0.12 eV, and may move the onsets by as much."]}, "run_times": {"this_property": ["HSE06 single point with band energies (48 atoms, 4 k-points, bands at 8 k-points): 1.9 min on 32 vCPUs (Intel Xeon).", "r²SCAN+rVV10 single point with independent-particle optics (48 atoms, 3×3×3 k-mesh, 590 bands, k·p interpolation between the k-points): 3.7 min on 16 vCPUs (Intel Xeon).", "r²SCAN+rVV10 single point with independent-particle optics (48 atoms, 3×3×3 k-mesh, 1 k-point for the optics, 128 empty bands): 1.7 min on 16 vCPUs (Intel Xeon).", "Together these used 2.5 vCPU-hours."]}}